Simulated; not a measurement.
{"formula": "CaMg2Bi2", "space_group": "P-3m1", "property": "point defect", "of": {"defect": "interstitial Bi"}, "method": {"name": "HSE06 supercell at one k-point, with the atoms held where r²SCAN+rVV10 left them after a search in PBEsol, and corrected for its size", "program": "VASP 6.6.1, with our DFT code for the band gap and the permittivities, and pydefect 0.10.1 for the correction", "known_error": "This sort of defect wasn't checked systematically, but donors' levels deeper than 0.1 eV were 0.3 eV from measured ones on average, and anion vacancies' 0.5 eV."}, "notes": ["Charges from +3 to −3 were calculated, in a supercell of 50 atoms whose images lie 11.2 Å apart. There, at one mean-value k-point, away from Γ, VASP relaxed 26 defect structures with PBEsol, and then, with r²SCAN+rVV10, the best at each charge that the defect held. A relaxation stops, often at its first step in the second functional, once it is predicted to gain under 4 meV more in the first or 8 meV in the second, and that gain is counted. One that runs out of steps may have up to 50 meV left. The size correction (after Kumagai and Oba) uses a static permittivity of 16.1 to 18.0 by axis.", "Each charge's spin was chosen in PBEsol, at a k-point that splits degenerate levels, so a higher one may be the true one. Only its likeliest places were calculated, so a lower one may have been missed. Only the nearest neighbours are listed, so longer bonds may be left out.", "The remaining notes are on the crystal's structure and ground state.", "The ground state's two gaps alone don't show whether spin–orbit coupling has inverted the bands.", "Without spin–orbit coupling, the gap in r²SCAN+rVV10 of a compound of Pb, Bi or Po can be far wider than the real one, as it is in PbTe and Bi₂Te₃.", "With spin–orbit coupling a gap in r²SCAN+rVV10 is usually too narrow, unless the bands are inverted, so it needn't be nearer the real one than the gap without."], "caution": "Some of these results are doubtful; see the notes after them.", "structure": {"cell": {"a": 4.735, "c": 7.652}, "sites": [["Ca", "1a", 0, 0, 0], ["Mg", "2d", "1/3", "2/3", 0.3715], ["Bi", "2d", "1/3", "2/3", 0.7591]], "relaxed_in": "r²SCAN+rVV10", "starting_structure": "a measured one from the Crystallography Open Database"}, "values": {"host_band_gap_eV": 1.12, "stable_charges": [3, 2, 1, -1], "further_charges_may_be_stable": true, "transition_levels": [{"charges": "+3/+2", "above_valence_band_eV": 0.12, "below_conduction_band_eV": 1.0}, {"charges": "+2/+1", "above_valence_band_eV": 0.19, "below_conduction_band_eV": 0.93}, {"charges": "+1/-1", "above_valence_band_eV": 0.51, "below_conduction_band_eV": 0.61}]}, "ground_state": {"method": "r²SCAN+rVV10", "program": "our DFT code", "energy_above_hull_meV_per_atom": 0, "magnetic_order": "none"}, "notes_on_the_results": {"notes": ["VASP then ran HSE06 on seven of the defect's structures and on the perfect cell, with the atoms held. Those are the states that were stable in r²SCAN or might become so, and the hybrid hasn't tested any other charge. The valence-band top is the perfect cell's highest level, moved by r²SCAN's step from its k-point to the true top, and the gap of 1.1 eV is HSE06's by our DFT code. These values leave out spin–orbit coupling, which narrows the ground state's gap by 0.58 eV.", "As the Fermi level rises through the gap, the defect's charge goes from +3 to +2, then +1, then −1. (+3/+2) lies 0.12 eV above the valence-band top and 1.00 eV below the conduction-band bottom. (+2/+1) lies 0.19 eV above the valence-band top and 0.93 eV below the conduction-band bottom. (+1/−1) lies 0.51 eV above the valence-band top and 0.61 eV below the conduction-band bottom. It takes more than one electron at once (negative U), and there the charge 0 lies 0.12 eV higher.", "Counting from the valence-band top, the study from r²SCAN+rVV10's energies, in the same gap, has (+3/+2) at 0.08 eV; (+2/+1) at 0.23 eV; (+1/−1) at 0.50 eV.", "At a charge of −1, it has 3 Mg at 2.73 Å, 1 Bi at 2.93 Å and 1 Ca at 3.09 Å, and one Bi atom has moved 1.1 Å away from it. At a charge of +1, it has 6 Mg at 3.03 to 3.11 Å, 4 Bi at 3.32 to 3.35 Å and 2 Ca at 3.79 Å. At a charge of +2, with one unpaired electron and 79% of the atoms' spin on three Bi, it has 6 Mg at 3.09 to 3.14 Å, 6 Bi at 3.34 to 3.56 Å and 2 Ca at 3.85 Å. At a charge of +3, it has 6 Mg at 3.16 Å, 6 Bi at 3.34 to 3.39 Å and 2 Ca at 3.89 Å.", "That near the valence-band top, and at so high a charge, (+3/+2) and (+2/+1) may not lie in the gap at all, given the error of the correction for the cell's size. The search stops at a charge of +3, though the defect has more electrons to lose. So a level may be missing where the Fermi level is low.", "The charge +2 is stable by only 0.04 eV, which is within this method's error, so it may not be stable at all."]}, "run_times": {"this_property": ["Our DFT code, r²SCAN single point, 2 runs (5 atoms): 6 s (75 k-points) and 9 s (288 k-points) on 4 vCPUs (Intel Xeon).", "Our DFT code, r²SCAN single point with band energies, 3 runs (5 atoms): from 6 s (75 k-points, bands at 25 k-points) to 10 s (75 k-points, bands at 68 k-points) on 4 vCPUs, summing to 22 s.", "Our DFT code, HSE06 single point (5 atoms, 144 k-points): 21 s on 16 vCPUs (AMD EPYC).", "Our DFT code, r²SCAN DFPT Γ-point phonons, permittivity and Born charges with their ground state (5 atoms, 196 k-points, further k-points of its own for the field's response): 39 s on 16 vCPUs (AMD EPYC).", "pydefect, finite-size charge corrections, 40 runs: 2 to 4 s each on 4 vCPUs, summing to 1.8 min.", "Its runs, timed or not, include those on the perfect crystal, and the semilocal search for the defect's structures."]}}